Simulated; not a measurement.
{"what": "the O 1s and Zr 3d XPS lines at a defect", "defect": "interstitial H", "place": "2.8 Å into the amorphous ZrO₂ from interface 1, amorphous ZrO₂ under amorphous Al₂O₃", "stack": "amorphous ZrO₂ on amorphous Al₂O₃", "series": ["XPS lines: interstitial H in a stack of amorphous ZrO₂ on amorphous Al₂O₃, by its depth at interface 1, amorphous ZrO₂ under amorphous Al₂O₃"], "model": "The clean cell has 250 atoms and is 11.0 × 11.0 Å in the plane. It repeats 12 Å of amorphous ZrO₂ and 11 Å of amorphous Al₂O₃, with no vacuum. The periodic stack has 12 Å of amorphous ZrO₂ and 11 Å of amorphous Al₂O₃, with two abrupt interfaces and no hydrogen. Both glasses were melted and quenched together, with walls to keep their cations from mixing, on the learned potential NEP89, and then annealed on the learned potential PET-MAD, while a restraint kept the layers from polarising along the normal. This one was chosen from 8 that r²SCAN relaxed, by their energies, gaps, built-in fields and odd coordinations. It was made with Hf, of which Zr then replaced all. r²SCAN aged it by keeping whichever of 294 local disturbances lowered it, and relaxed its atoms and its period at a fixed area. The glass rearranged a little on that replacement, with atoms moving by up to 1.3 Å. It is one model of many possible local structures.", "method": "XPS binding energies by ΔSCF in VASP 6.6.1, with plane waves to 420 eV and PAW potentials, in the screened hybrid HSE06, the meta-GGA r²SCAN and the GGA PBEsol, each self-consistent. A binding energy is the total energy with one core electron taken from one atom, less the ground state's, with the atoms held. The valence electrons relax about the hole. The hole is spherical and has no spin, and the other core electrons are frozen, so there are no multiplets, spin–orbit splittings, satellites or widths. The structures were relaxed beforehand in our DFT code's HSE06. The runs have the one k-point (¼, ¼, ¼). The electron leaves the cell, and the hole's periodic images are removed by this study's own solution of Komsa and Pasquarello's model, with the layers' calculated optical permittivities. That leaves a lone hole at its nearest interface, with the thick layer on each side going on for ever, and with any layer of under 8.5 Å between them as it is. No layer has free carriers. The defect has the lowest form that a search found near its site, from starts that were built by rule or proposed by learned potentials. It's named as it was built, and its bonds show what it became. Only a few of the added and near atoms have a hole. Most near ones were picked for a bond to an added atom or for the largest change of their potential in our DFT code, so they aren't typical. Each charge has the spin that a search for lower electronic states found in our DFT code, and keeps it with the hole. Of the charges that stayed at the defect, those given are up to three that HSE06 has lowest as the Fermi level crosses the gap of amorphous ZrO₂, with the one at its top, and the neutral one of a bare O vacancy. None under −4 was tried, and those over +4 only for some impurities and added protons. The defect's own images are removed by that model too, with static permittivities, and its cell is lined up with the clean stack at the far atoms. The PAW files are Al_GW, H, O and Zr_sv. VASP's warning from BRMIX comes once, as a charged cell's run starts from neutral atoms' densities, and is harmless there. Where mixing didn't settle, a run went on by direct minimisation, and any error from FEXCP is that first try's.", "known_errors": "Against measurements, this study's HSE06 values (r²SCAN's at metals) were off on average by 0.32 eV (28.4%) in 55 shifts of atoms at interfaces or defects (with the right sign in 50 of the 51 of 0.3 eV or more), 0.33 eV (12.1%) in 16 shifts between layers (with the right sign in 16 of the 16 of 0.3 eV or more) and 0.42 eV (42% of a typical shift of 1 eV) in 38 lines counted from another element's or from a metal's Fermi level. Our marks are 25% with nine right signs in ten for each of the first two groups, and 0.5 eV for the third. By those, the first misses. Without GeO₂'s values, whose miss led us to change Ge's PAW file, the first group was 0.29 eV (26.6%) off, and the first misses. 49 more measured values have no calculated one. A measured peak's assignment to a bonding is itself often inferred, and some were measured on another shell, as Ga's and Ge's 3d. Of the shifts in the first two groups, O's 12 were 0.50 eV (32.1%) off. As a test of the frozen core, HSE06's shifts between gas molecules were set against all-electron ΔSCF in PySCF: O 1s was, on average over 15 shifts, 0.02 eV (1%) off; Zr 3d was, in one shift, 0.09 eV (4%) too large. In r²SCAN, a cell of twice the area moved six shifts in three clean stacks by up to 0.04 eV (4% of a shift of 1 eV), and a 4 × 4 mesh of k-points by up to 0.01. A shift between two layers includes this model's interface dipole. Its error can only be judged from the band offsets, which have the functional's own error too. Over this study's defects the size checks average 0.02, 0.03 and 0.07 eV at charges 0, ±1 and ±2 (about 9, 3 and 6% of the initial-state changes), though far-reaching forms have none. At ±3 and ±4, where few have one, the correction for the defect's images averages 0.4 eV (25%). No higher charge has one, so those are the least sure. ", "conventions": "A shift is positive where the binding energy is higher, and counts from a layer's mean line in the clean stack: O 1s and Zr 3d from that of the amorphous ZrO₂. A mean line is that of the layer's regular inner atoms, with their mean initial state and the mean screening of up to three of them. A shift's initial-state part is that of the core's Kohn–Sham level in the ground state, and its final-state part is the rest, which comes from how the hole is screened. Each binding energy is calculated as a difference from the same line in a gas, and put on an absolute scale by the measured O 1s at 539.9 eV in H₂O (as given in Huang, J. Chem. Theory Comput., 20, 7990, 2024). A shift uses no measured value. The valence edge of amorphous ZrO₂ is its bulk's, at the layer's middle in the clean stack, in each functional's own bands, and a crystal's includes spin–orbit coupling. Its distance from this cell's last filled level is our DFT code's, with r²SCAN's for PBEsol. A measurement from the Fermi level is higher by that level's height over the edge. An IAO charge is an atom's charge in our DFT code's intrinsic atomic orbitals, in HSE06, without the hole. Atoms keep their numbers in the clean stack. A depth counts from the plane that divides two layers, which an interface's own atoms can lie on either side of. Interface 1 is amorphous ZrO₂ under amorphous Al₂O₃. Interface 2 is amorphous ZrO₂ over amorphous Al₂O₃. Added atoms follow the last. A change is an atom's binding energy with the defect, less its own in the clean stack. Places in Å count from the defect's centre, with z across the layers. A size check is what a cell of twice the area, relaxed again, would add to a line's initial-state part, going by the potential at that atom in our DFT code's HSE06. The values don't include it.", "mean_lines_of_the_clean_stack": [{"line": "Zr 3d", "layer": "amorphous ZrO₂", "inner_atoms": 21, "of_which_a_hole_counts_in_the_mean": 3, "shift_eV": "the zero", "Zr 3d binding energy from the valence edge of amorphous ZrO₂, less that of gaseous ZrF₄ from the vacuum, eV": {"HSE06": -11.94, "r²SCAN": -11.14, "PBEsol": -10.84}, "standard_deviation_of_their_initial_state_shifts_in_PBEsol_eV": 0.17, "slope_of_the_layer's_initial_state_shifts_along_z_in_PBEsol_eV_per_nm": -0.05, "part of the line that is screening by the other layers, in the continuum model, eV": 0.04}, {"line": "O 1s", "layer": "amorphous ZrO₂", "inner_atoms": 39, "of_which_a_hole_counts_in_the_mean": 3, "shift_eV": "the zero", "O 1s binding energy from the valence edge of amorphous ZrO₂, eV": {"HSE06": 527.23, "r²SCAN": 527.95, "PBEsol": 528.38}, "standard_deviation_of_their_initial_state_shifts_in_PBEsol_eV": 0.19, "slope_of_the_layer's_initial_state_shifts_along_z_in_PBEsol_eV_per_nm": -0.05, "part of the line that is screening by the other layers, in the continuum model, eV": 0.04}, {"line": "O 1s", "layer": "amorphous Al₂O₃", "inner_atoms": 39, "of_which_a_hole_counts_in_the_mean": 3, "shift_eV": {"HSE06": 0.86, "r²SCAN": 0.94, "PBEsol": 0.85}, "O 1s binding energy from the valence edge of amorphous ZrO₂, eV": {"HSE06": 528.09, "r²SCAN": 528.88, "PBEsol": 529.23}, "standard_deviation_of_their_initial_state_shifts_in_PBEsol_eV": 0.44, "slope_of_the_layer's_initial_state_shifts_along_z_in_PBEsol_eV_per_nm": -0.32, "part of the line that is screening by the other layers, in the continuum model, eV": -0.08}], "the_same_atoms_in_the_clean_stack": [{"atom": "O213", "place": "4.1 Å into the amorphous ZrO₂ from interface 1", "bonds_angstrom": {"Zr8": 1.998, "Zr14": 2.116, "Zr6": 2.139}, "bond_angles_degrees": [95, 100, 138], "iao_charge": -0.76, "O 1s shift, eV": {"HSE06": -0.29, "r²SCAN": -0.28, "PBEsol": -0.26}, "parts_of_PBEsol's_shift_eV": {"initial_state": -0.32, "final_state": 0.06}}, {"atom": "Zr8", "place": "3.1 Å into the amorphous ZrO₂ from interface 1", "bonds_angstrom": {"O213": 1.998, "O77": 2.082, "O82": 2.1, "O41": 2.101, "O103": 2.106, "O226": 2.133}, "iao_charge": 1.59, "Zr 3d shift, eV": {"HSE06": -0.25, "r²SCAN": -0.24, "PBEsol": -0.23}, "parts_of_PBEsol's_shift_eV": {"initial_state": -0.35, "final_state": 0.12}}, {"atom": "O77", "place": "4.9 Å into the amorphous ZrO₂ from interface 1", "bonds_angstrom": {"Zr4": 2.049, "Zr8": 2.082, "Zr6": 2.13}, "bond_angles_degrees": [97, 105, 121], "iao_charge": -0.77, "O 1s shift, eV": {"HSE06": 0.08, "r²SCAN": 0.08, "PBEsol": 0.08}, "parts_of_PBEsol's_shift_eV": {"initial_state": 0.04, "final_state": 0.04}}], "with_the_defect": [{"charge": "+1", "net_spin_moment_mu_B": 0, "Fermi levels at which our DFT code's HSE06 has it lowest of the charges that stayed at the defect, in eV over the valence edge of amorphous ZrO₂ where that layer comes nearest, in a gap of 5.06 eV": [0.0, 3.95], "place": "4.1 Å into the amorphous ZrO₂ from interface 1", "new_bonds_angstrom": {"O213–H251": 0.97}, "broken_bonds_angstrom": {"O86–Al161": 2.66}, "atoms_with_a_hole": [{"atom": "O213", "which": "bonded to the added H", "place": "4.0 Å into the amorphous ZrO₂ from interface 1", "bonds_angstrom": {"H251": 0.968, "Zr8": 2.178, "Zr14": 2.302, "Zr6": 2.306}, "iao_charge": -0.77, "O 1s shift, eV": {"HSE06": 2.14, "r²SCAN": 2.09, "PBEsol": 1.92}, "parts_of_PBEsol's_shift_eV": {"initial_state": 1.05, "final_state": 0.87}, "change_eV": {"HSE06": 2.42, "r²SCAN": 2.37, "PBEsol": 2.19}, "parts_of_PBEsol's_change_eV": {"initial_state": 1.37, "final_state": 0.82}, "size_check_eV": 0.06}, {"atom": "Zr8", "which": "2.7 Å from the defect's centre", "place": "3.0 Å into the amorphous ZrO₂ from interface 1", "bonds_angstrom": {"O103": 2.006, "O77": 2.052, "O82": 2.08, "O41": 2.1, "O226": 2.115, "O213": 2.178}, "iao_charge": 1.6, "Zr 3d shift, eV": {"HSE06": 0.12, "r²SCAN": 0.11, "PBEsol": 0.08}, "parts_of_PBEsol's_shift_eV": {"initial_state": -0.05, "final_state": 0.13}, "change_eV": {"HSE06": 0.37, "r²SCAN": 0.35, "PBEsol": 0.31}, "parts_of_PBEsol's_change_eV": {"initial_state": 0.3, "final_state": 0.01}, "size_check_eV": 0.06}, {"atom": "O77", "which": "3.4 Å from the defect's centre", "place": "4.9 Å into the amorphous ZrO₂ from interface 1", "bonds_angstrom": {"Zr8": 2.052, "Zr4": 2.078, "Zr6": 2.109}, "bond_angles_degrees": [105, 106, 119], "iao_charge": -0.77, "O 1s shift, eV": {"HSE06": 0.27, "r²SCAN": 0.26, "PBEsol": 0.23}, "parts_of_PBEsol's_shift_eV": {"initial_state": 0.16, "final_state": 0.07}, "change_eV": {"HSE06": 0.19, "r²SCAN": 0.18, "PBEsol": 0.15}, "parts_of_PBEsol's_change_eV": {"initial_state": 0.13, "final_state": 0.02}, "size_check_eV": 0.07}], "near_atoms_angstrom": {"H251": [0.0, 0.0, 0.0], "O213": [0.25, -0.94, 0.03], "O56": [0.32, 1.89, -1.34], "O90": [-1.9, -0.47, -1.5], "O226": [-2.06, -0.34, 1.43], "O194": [1.35, -0.42, -2.26], "Zr6": [-0.32, -1.71, -2.07], "Zr8": [-1.17, -2.23, 1.07], "Zr14": [2.47, -1.15, -0.54], "O48": [-0.41, 2.07, 2.13], "O118": [2.46, -0.86, 1.5], "Zr40": [-3.26, 0.47, -0.35], "O104": [-2.39, 2.31, -0.07], "O237": [3.29, 0.84, -0.36], "O77": [-1.26, -3.09, -0.79], "O234": [1.5, -2.85, -1.29], "Zr2": [-1.71, 0.87, 3.1]}, "PBEsol's initial-state changes of the near atoms' lines, with no hole, eV": {"O213 1s": 1.37, "O56 1s": 0.12, "O90 1s": 0.02, "O226 1s": 0.14, "O194 1s": 0.06, "Zr6 3d": 0.18, "Zr8 3d": 0.3, "Zr14 3d": 0.12, "O48 1s": 0.11, "O118 1s": 0.09, "Zr40 3d": 0.0, "O104 1s": 0.09, "O237 1s": -0.07, "O77 1s": 0.13, "O234 1s": 0.2, "Zr2 3d": 0.12}}, {"charge": "−1", "net_spin_moment_mu_B": 0, "Fermi levels at which our DFT code's HSE06 has it lowest of the charges that stayed at the defect, in eV over the valence edge of amorphous ZrO₂ where that layer comes nearest, in a gap of 5.06 eV": [3.96, 5.06], "place": "2.0 Å into the amorphous ZrO₂ from interface 1", "new_bonds_angstrom": {"Zr2–H251": 1.99, "Zr8–H251": 1.97}, "broken_bonds_angstrom": {"Zr2–O50": 2.95, "Zr4–O114": 2.86}, "atoms_with_a_hole": [{"atom": "O213", "which": "2.3 Å from the defect's centre", "place": "4.2 Å into the amorphous ZrO₂ from interface 1", "bonds_angstrom": {"Zr8": 2.045, "Zr6": 2.081, "Zr14": 2.086}, "bond_angles_degrees": [97, 106, 135], "iao_charge": -0.75, "O 1s shift, eV": {"HSE06": -0.54, "r²SCAN": -0.53, "PBEsol": -0.48}, "parts_of_PBEsol's_shift_eV": {"initial_state": -0.53, "final_state": 0.05}, "change_eV": {"HSE06": -0.25, "r²SCAN": -0.25, "PBEsol": -0.22}, "parts_of_PBEsol's_change_eV": {"initial_state": -0.21, "final_state": -0.01}, "size_check_eV": -0.03}, {"atom": "Zr8", "which": "bonded to the added H", "place": "2.9 Å into the amorphous ZrO₂ from interface 1", "bonds_angstrom": {"H251": 1.969, "O213": 2.045, "O41": 2.122, "O103": 2.135, "O82": 2.137, "O226": 2.15, "O77": 2.248}, "iao_charge": 1.52, "Zr 3d shift, eV": {"HSE06": -0.54, "r²SCAN": -0.49, "PBEsol": -0.48}, "parts_of_PBEsol's_shift_eV": {"initial_state": -0.45, "final_state": -0.03}, "change_eV": {"HSE06": -0.29, "r²SCAN": -0.25, "PBEsol": -0.25}, "parts_of_PBEsol's_change_eV": {"initial_state": -0.1, "final_state": -0.15}, "size_check_eV": -0.04}, {"atom": "O77", "which": "4.0 Å from the defect's centre", "place": "4.8 Å into the amorphous ZrO₂ from interface 1", "bonds_angstrom": {"Zr4": 2.016, "Zr6": 2.094, "Zr8": 2.248}, "bond_angles_degrees": [98, 104, 127], "iao_charge": -0.79, "O 1s shift, eV": {"HSE06": -0.28, "r²SCAN": -0.26, "PBEsol": -0.25}, "parts_of_PBEsol's_shift_eV": {"initial_state": -0.25, "final_state": 0.0}, "change_eV": {"HSE06": -0.36, "r²SCAN": -0.34, "PBEsol": -0.33}, "parts_of_PBEsol's_change_eV": {"initial_state": -0.28, "final_state": -0.05}, "size_check_eV": -0.01}], "near_atoms_angstrom": {"H251": [0.0, 0.0, 0.0], "Zr8": [-0.87, -1.51, -0.92], "Zr2": [-1.32, 1.21, 0.88], "O226": [-2.15, 0.22, -0.79], "O82": [-0.61, -1.91, 1.16], "O247": [0.16, 0.7, 2.22], "O213": [0.38, -0.57, -2.24], "Al131": [0.49, -1.04, 2.17], "O48": [-0.22, 2.64, 0.03], "O118": [2.58, -0.31, -0.63], "O88": [2.19, -1.41, 1.98], "O238": [2.4, 1.97, 1.44], "O221": [-2.8, 0.16, 1.97], "O41": [0.12, -3.38, -0.78], "O103": [-2.8, -2.21, -0.35], "Zr14": [2.42, -0.64, -2.66], "Al134": [1.57, 1.5, 3.01], "O77": [-1.13, -2.59, -2.87]}, "PBEsol's initial-state changes of the near atoms' lines, with no hole, eV": {"Zr8 3d": -0.1, "Zr2 3d": -0.26, "O226 1s": -0.08, "O82 1s": -0.15, "O247 1s": 0.03, "O213 1s": -0.21, "Al131 2p": -0.06, "O48 1s": -0.06, "O118 1s": -0.08, "O88 1s": -0.04, "O238 1s": -0.03, "O221 1s": -0.04, "O41 1s": 0.04, "O103 1s": -0.17, "Zr14 3d": -0.15, "Al134 2p": -0.11}}], "agreement_of_the_functionals_on_the_changes": {"margin": 0.1, "all methods": {"on_each_atom's_sign": {"agree": 6, "disagree": 0}, "on_each_pair's_order": {"agree": 12, "disagree": 0, "too_close_to_tell": 3}}, "r²SCAN against HSE06": {"on_each_atom's_sign": {"agree": 6, "disagree": 0}, "on_each_pair's_order": {"agree": 12, "disagree": 0, "too_close_to_tell": 3}, "mean_difference": -0.00333, "mean_absolute_difference_as_percent_of_the_mean_size": 3.6, "mean_absolute_difference_in_changes_between_atoms_as_percent_of_their_mean_size": 3.6}, "PBEsol against HSE06": {"on_each_atom's_sign": {"agree": 6, "disagree": 0}, "on_each_pair's_order": {"agree": 13, "disagree": 0, "too_close_to_tell": 2}, "mean_difference": -0.0383, "mean_absolute_difference_as_percent_of_the_mean_size": 11.1, "mean_absolute_difference_in_changes_between_atoms_as_percent_of_their_mean_size": 10.4}}, "median minutes for one hole on 32 CPUs, with each functional starting from the last one's orbitals": {"PBEsol": 2.9, "r²SCAN": 3.7, "HSE06": 25.1}, "run_times": ["single points of the ground state in VASP, in PBEsol, then r²SCAN, then HSE06, 3 runs (250 to 251 atoms): 1,908 to 2,434 s each on 32 vCPUs (AMD EPYC, Intel Xeon).", "single points with a core hole in VASP, in PBEsol, then r²SCAN, then HSE06, 18 runs (250 to 251 atoms): 1,366 to 2,468 s each on 32 vCPUs (AMD EPYC, Intel Xeon)."]}